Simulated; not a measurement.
{"formula": "Mn2ZrSnO6", "space_group": "R3", "property": "magnetic ordering temperature, exchange couplings and magnons", "method": {"name": "r²SCAN+U (U = 1.7 eV on Mn) fit to collinear orders' energies, with a classical Monte Carlo", "program": "The DFT code and UppASD 6.0.2", "known_error": "On oxides and fluorides with a U it was mostly too low, and came within a quarter of the measured ordering temperature for 7 of 9 in our first test but only 1 of 11 in a second, where it gave 0.1 to 2 times the measured one, and it was far too high for a ferromagnetic iodide."}, "notes": ["The couplings are from the energies of collinear orders, with the relaxed crystal held. 14 runs were made, in cells of up to 20 atoms. The k-meshes have 36 to 98 points.", "The Curie–Weiss temperature is much rougher than an ordering temperature, and can have the wrong sign where couplings compete.", "A coupling's neighbours are the number of such pairs that an atom of its first site has, on average.", "With the same couplings, quantum spins S would have mean-field and Curie–Weiss temperatures (S + 1)/S times as large as these classical ones.", "With a U the couplings and magnons may still be too strong. Classical spins order too low, which can hide that in the temperature.", "An element's sites are numbered as they come in the structure.", "The values leave out spin–orbit coupling.", "The remaining notes are on the crystal's structure and ground state.", "In our tests on oxides of divalent Mn or Ni, the gap in r²SCAN with a U was mostly too narrow, by up to 1.8 eV.", "r²SCAN+U can choose the wrong magnetic order, or give one to a crystal that really has none."], "structure": {"cell": {"a": 5.403, "c": 14.291}, "sites": [["Mn", "3a", 0, 0, 0], ["Mn", "3a", 0, 0, 0.4955], ["Zr", "3a", 0, 0, 0.2169], ["Sn", "3a", 0, 0, 0.7142], ["O", "9b", 0.0467, 0.3502, 0.7842], ["O", "9b", 0.0486, 0.6932, 0.286]], "relaxed_in": "r²SCAN+U (U = 1.7 eV on Mn)", "starting_structure": "a calculated one from the Alexandria database"}, "values": {"curie_temperature_K": 42, "mean_field_temperature_K": 63, "curie_weiss_temperature_K": -93, "model_keeps_the_order": true, "magnon_bandwidth_meV": 7.4, "mean_spins_with_what_they_induce_μB": {"Mn1": 5.0, "Mn2": 5.0}, "chief_couplings": [{"pair": "Mn1–Mn2", "distance_Å": 3.89, "neighbours": 3, "spins": "opposed", "J_meV": -3.01}, {"pair": "Mn1–Mn2", "distance_Å": 3.96, "neighbours": 3, "spins": "opposed", "J_meV": -3.54}, {"pair": "Mn1–Mn2", "distance_Å": 6.66, "neighbours": 3, "spins": "opposed", "J_meV": -0.17}, {"pair": "Mn1–Mn1", "distance_Å": 5.4, "neighbours": 6, "spins": "parallel", "J_meV": -0.34}, {"pair": "Mn1–Mn1", "distance_Å": 5.69, "neighbours": 6, "spins": "parallel", "J_meV": -0.5}, {"pair": "Mn2–Mn2", "distance_Å": 5.69, "neighbours": 6, "spins": "parallel", "J_meV": -0.43}]}, "ground_state": {"method": "r²SCAN+U", "program": "dft", "energy_above_hull_meV_per_atom": 28, "magnetic_order": "ferrimagnetic"}, "notes_on_the_results": {"notes": ["They are fitted to E = −Σ J e·e over pairs of unit vectors, so a positive J favours parallel spins. There are 7 couplings, out to 6.7 Å, which take in those of longer bonds. Of the couplings, 1 is too small to tell from none, and taken as none. The fit misses the energies by 0.09 meV per spin, where those energies span 20 meV per spin.", "All of one atom's couplings add up to: Mn1 +15.1, Mn2 +17.6 meV. In such a sum each counts as positive where it favours this order. In the model, parallel spins lie 20 meV per spin above this order, with the structure held.", "In the model this order is stable against every small turn, so no spiral, canting or other order lies lower.", "The magnons are from linear spin-wave theory without anisotropy, and long waves travel at 2.4 km/s in the fastest direction and 2.0 in the slowest.", "The remaining notes are on the crystal's structure and ground state.", "Its opposed Mn moments are equal, as in an antiferromagnet, and it counts as ferrimagnetic only because no symmetry relates their sites."]}, "run_times": {"this_property": ["r²SCAN+U single point, 7 runs (spin-polarised): from 11 s (10 atoms, 98 k-points) to 20 s (20 atoms, 49 k-points) on 4 vCPUs (AMD EPYC), summing to 1.8 min.", "r²SCAN+U single point, 7 runs (20 atoms, spin-polarised): from 12 s (36 k-points) to 17 s (48 k-points) on 16 vCPUs (AMD EPYC), summing to 94 s.", "UppASD, classical Heisenberg Monte Carlo temperature scan with the model's ground state and spin waves (2 spins and 18 couplings per cell, supercells of some thousands of spins): 25 s on 16 vCPUs (AMD EPYC).", "Together these used 39 vCPU-minutes."]}}